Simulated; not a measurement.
{"formula": "Hf3Co2Pd", "space_group": "P4/mmm", "property": "magnetic ground state among collinear orders", "method": {"name": "r²SCAN", "program": "dft", "known_error": "On metals of V to Ni other than oxides and halides in our tests, it told rightly whether a magnet has a net moment or is an antiferromagnet in 82 of 96, made strong magnets' net moments 14% too large on average, and gave moments to 13 of 22 that have no magnetic order. Its competing phases and elements may have used any of our builds. Put on one zero, their energies agreed within 0.13 meV per atom in nine of ten, but about one magnetic run in fifty ended in another state."}, "notes": ["The moments are spins alone, and a site's is that within a sphere whose radius is about 0.4 of its atom's shortest bond.", "A label such as Hf1 counts that element's sites, in the structure's order.", "The values with spin–orbit coupling rest on a further run, with no atom moved and the spins started along c. All the others leave it out.", "r²SCAN puts the magnetic metals Cr, Fe and Co too low in energy beside many of their compounds, so one that has been made can seem unstable, most of all where that element is among its competing phases.", "Plain r²SCAN's moments in the antiferromagnetic metals that we tested were about right where the measured ones are large, but 1 to 2 μB too high where those are about 2 μB or less. Plain r²SCAN also gives moments, small or large, to many metals that have no magnetic order."], "caution": "Some of these results are doubtful; see the notes after them.", "values": {"magnetic_order": "antiferromagnetic", "kind_of_order_is_decided_in_this_method": true, "net_moment_μB_per_formula_unit": 0.0, "site_moments_μB": {"Hf1": [0.16, -0.16], "Hf2": [0.11, -0.11], "Co": [1.49, -1.49]}, "with_spin_orbit": {"sizes_of_spin_moments_μB": {"Hf": 0.12, "Co": 1.49}}, "without_it_on_the_same_k_points": {"sizes_of_spin_moments_μB": {"Hf": 0.12, "Co": 1.49}}, "list_of_orders": [{"order": "the ground state's order (spins opposed in none of the Co–Co pairs at 3.17 Å, none at 3.19 Å and all at 6.73 Å)", "energy_meV_per_magnetic_atom": -13.7}, {"order": "spins opposed in none of the Co–Co pairs at 3.17 Å, all at 3.19 Å and all at 6.73 Å", "energy_meV_per_magnetic_atom": -13.5}, {"order": "parallel spins", "energy_meV_per_magnetic_atom": 0}, {"order": "spins opposed in none of the Co–Co pairs at 3.17 Å, all at 3.19 Å and none at 6.73 Å", "energy_meV_per_magnetic_atom": 24}, {"order": "spins opposed in all of the Co–Co pairs at 3.17 Å, all at 3.19 Å and all at 6.73 Å", "energy_meV_per_magnetic_atom": 87}]}, "structure": {"cell": {"a": 3.175, "c": 9.912}, "sites": [["Hf", "1a", 0, 0, 0], ["Hf", "2g", 0, 0, 0.32], ["Co", "2h", 0.5, 0.5, 0.1598], ["Pd", "1d", 0.5, 0.5, 0.5]], "relaxed_in": "r²SCAN", "starting_structure": "a calculated one from the Alexandria database"}, "ground_state": {"method": "r²SCAN", "program": "dft", "energy_above_hull_meV_per_atom": 36}, "notes_on_the_results": {"notes": ["By their coarse meshes of k-points, the list's energies can be several meV off.", "Spins are parallel out to 6.35 Å, and opposed in all of the Co–Co pairs at 6.74 Å and in none at 7.10 Å. The spins form (001) layers 3.2 to 6.7 Å apart, two up and two down.", "This is the lowest state found from 13 collinear starts. The list's distances and energies, per Co, are from rougher runs with fewer k-points, on the structure relaxed from parallel spins. With the two compared states relaxed and with the full k-points, this state lies 19.3 meV per Co below parallel spins. The list leaves out further states, from +46 up."]}}